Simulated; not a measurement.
{"material": "amorphous Al₁O₀.₆N₀.₆ on monolayer WSe₂", "family": "amorphous insulators on monolayer channels", "design": {"channel": "WSe2", "host": "Al", "guest": null, "share": 0.3, "nitrogen": 0.5}, "what": "one periodic stack of amorphous Al₁O₀.₆N₀.₆ and monolayer WSe₂, with two interfaces", "formula": "Al74W12H8N46O46Se24", "method": "A stack is periodic, with one perfect trigonal prismatic sheet of 12 formula units between the two faces of a film of the insulator. The film was melted and quenched alone by the learned potential PET-MAD, with every mass set to 25 u, and four hydrogens on each face, which extra anions balance (two H₂O in an oxide). Restraints kept it within 21 Å, the anions apart, and each hydrogen on an anion near its face. That potential, with D3's dispersion, laid the sheet on the film and set the stack's height. Then r²SCAN+rVV10 relaxed its atoms for up to about eight steps at Γ, and r²SCAN at one other k-point lined up the sheet and the film's middle by the potentials at their atoms. The insulator's edges are medians over 6 cells of the glass alone, which PET-MAD quenched and r²SCAN relaxed. They are from PBE0 with 1/ε∞ of exact exchange, in one snapshot of PET-MAD's zero-point and 300 K vibrations. The sheet is cut from the 2H crystal, as r²SCAN+rVV10 relaxes that. Its edges are the free sheet's in HSE06, each moved as spin–orbit coupling moves r²SCAN's. The code is our DFT code, but for the crystal, the spin–orbit shifts and the glass's ε∞, which are VASP's.", "check_against_measurements": {"summary": "This method failed its check, against 20 barriers for holes by photoemission on MoS₂ and WS₂ of one or more layers. A change of insulator was 1.31 eV off (root mean square), where 0.5 was allowed and predicting no change gives 1.28. The values were 1.0 eV off, and the worst, one each of TiO₂ and ZnO, 2.5 eV. Three changes of channel on silica were 0.95 eV off, against 0.57. Six conduction edges by internal photoemission were from 0.4 eV too low to 1.4 eV too high. These figures are from before hydrogen was tethered to the anions in the melt. The channel's gap, which the barrier for electrons subtracts, is unchecked, as are the density, the permittivity and the bonds.", "properties": {}}, "caveats": ["The barriers rest on the dipoles of the film's faces, which the potential and the assumed amount of hydrogen set, and the standard errors leave that out. The potential feels no long-range field, and nothing keeps a film unpolarised. So a stack's barriers are for the film's middle, between faces whose own can differ by 2 eV. An insulator that is grown on a sheet may meet it quite differently, and its screening of the sheet's gap isn't included.", "A stack has a gap if r²SCAN gives it over 0.3 eV at its one k-point. The others are averaged in, and the mean is unsound if they are the majority.", "By our own rule, a cell is partly crystallised if its cations' strongest Bragg peak is over half a perfect crystal's. Glassy ones have 0.15 to 0.4 of it, and some lie between.", "The hybrid's gaps of these glasses can miss those of real films by about 2 eV either way. Silica's is 9.9 eV against a measured 8.9 (Afanas'ev and Stesmans, 2000).", "The quick quench leaves defects in some films, such as molecules of water, or silicon with under four anions."], "this_stack": {"electron_barrier_ev": 1.322, "hole_barrier_ev": 1.614, "r2scan_gap_at_one_k_point_ev": 1.668}, "mean_of_all_stacks": {"electron_barrier_ev": 1.141, "hole_barrier_ev": 1.794, "percent_with_a_gap": 100.0}, "partly_crystallised": false, "strongest_bragg_peak_of_the_cations": 0.229, "closest_pair_across_without_hydrogen": {"atoms": "Se–O", "angstrom": 2.95}, "hydrogens_on_no_anion": 0, "oxygens_with_two_or_more_hydrogens": 0, "quench_ps": 14.1, "structure_from_learned_potential": {"lattice_angstrom": [[11.424, 0.0, 0.0], [-5.712, 9.894, 0.0], [0.0, 0.0, 26.24]], "sites_fractional": [["W", 0.1673, 0.6775, 0.0678], ["Se", 0.8337, 0.344, 0.004], ["Se", 0.8333, 0.3431, 0.1311], ["W", 0.3355, 0.0101, 0.0669], ["Se", 0.0002, 0.6749, 0.0039], ["Se", 0.0004, 0.6772, 0.131], ["W", 0.1675, 0.1772, 0.067], ["Se", 0.8332, 0.8437, 0.0036], ["Se", 0.8353, 0.8446, 0.131], ["W", 0.3351, 0.5111, 0.0677], ["Se", 0.9999, 0.1773, 0.0042], ["Se", 0.0009, 0.1766, 0.1304], ["W", 0.5006, 0.8437, 0.0673], ["Se", 0.1671, 0.5104, 0.0053], ["Se", 0.1672, 0.5101, 0.1311], ["W", 0.5007, 0.3439, 0.0675], ["Se", 0.1677, 0.0095, 0.0041], ["Se", 0.1673, 0.008, 0.1288], ["W", 0.6676, 0.6781, 0.068], ["Se", 0.3346, 0.3444, 0.0038], ["Se", 0.3335, 0.3433, 0.1305], ["W", 0.8337, 0.0099, 0.0674], ["Se", 0.5011, 0.677, 0.0041], ["Se", 0.5005, 0.6775, 0.1312], ["W", 0.6665, 0.1768, 0.0674], ["Se", 0.3332, 0.843, 0.0037], ["Se", 0.3344, 0.8441, 0.131], ["W", 0.8337, 0.51, 0.0679], ["Se", 0.501, 0.1775, 0.0038], ["Se", 0.5, 0.1769, 0.1307], ["W", 0.9991, 0.8417, 0.0668], ["Se", 0.6679, 0.5121, 0.0052], ["Se", 0.6668, 0.5101, 0.1314], ["W", 0.9997, 0.3434, 0.0678], ["Se", 0.6673, 0.0105, 0.0039], ["Se", 0.6674, 0.0105, 0.1307], ["N", 0.1827, 0.3292, 0.4006], ["Al", 0.5212, 0.7269, 0.3805], ["N", 0.1574, 0.0356, 0.4054], ["Al", 0.5456, 0.4712, 0.4955], ["N", 0.5584, 0.3937, 0.6468], ["O", 0.5346, 0.8752, 0.3519], ["Al", 0.6449, 0.8422, 0.6365], ["O", 0.4239, 0.6849, 0.5363], ["N", 0.933, 0.8283, 0.3229], ["O", 0.0073, 0.6622, 0.2942], ["O", 0.1909, 0.6471, 0.4944], ["O", 0.6158, 0.933, 0.5857], ["N", 0.3915, 0.151, 0.469], ["N", 0.225, 0.1957, 0.6807], ["Al", 0.9208, 0.5271, 0.7888], ["N", 0.0963, 0.945, 0.6047], ["N", 0.8955, 0.2651, 0.3525], ["N", 0.5587, 0.1584, 0.368], ["Al", 0.0272, 0.7668, 0.4575], ["Al", 0.7353, 0.3813, 0.853], ["Al", 0.0601, 0.5172, 0.8927], ["O", 0.1894, 0.3955, 0.7292], ["Al", 0.2364, 0.0631, 0.8521], ["Al", 0.6006, 0.2604, 0.6668], ["Al", 0.9086, 0.121, 0.324], ["N", 0.6055, 0.1399, 0.5402], ["N", 0.4685, 0.9681, 0.7644], ["Al", 0.8989, 0.3025, 0.7025], ["Al", 0.7897, 0.86, 0.3258], ["N", 0.6249, 0.7805, 0.4467], ["Al", 0.8964, 0.3449, 0.609], ["O", 0.4024, 0.115, 0.8263], ["Al", 0.8354, 0.6298, 0.3181], ["Al", 0.7291, 0.3151, 0.5169], ["Al", 0.3311, 0.4807, 0.771], ["Al", 0.9288, 0.1042, 0.6215], ["N", 0.6073, 0.3609, 0.8963], ["O", 0.0696, 0.3667, 0.5008], ["Al", 0.8229, 0.2009, 0.7974], ["Al", 0.474, 0.3982, 0.302], ["O", 0.0861, 0.1827, 0.5906], ["N", 0.9263, 0.5382, 0.8618], ["O", 0.1706, 0.1005, 0.7952], ["Al", 0.0009, 0.1956, 0.5296], ["N", 0.6537, 0.5198, 0.4389], ["Al", 0.932, 0.8303, 0.6287], ["Al", 0.2448, 0.9338, 0.3866], ["Al", 0.6771, 0.5838, 0.6418], ["O", 0.9788, 0.1904, 0.6824], ["O", 0.3132, 0.3998, 0.275], ["N", 0.8244, 0.6628, 0.5999], ["Al", 0.4581, 0.6582, 0.4753], ["N", 0.1545, 0.1469, 0.888], ["O", 0.8607, 0.4256, 0.5605], ["Al", 0.3412, 0.9633, 0.4893], ["Al", 0.6753, 0.3755, 0.2672], ["O", 0.778, 0.3151, 0.6612], ["N", 0.1538, 0.9054, 0.4977], ["Al", 0.1682, 0.8696, 0.5676], ["N", 0.8065, 0.3451, 0.4534], ["Al", 0.0164, 0.7535, 0.8454], ["N", 0.9438, 0.9511, 0.7486], ["Al", 0.4339, 0.3688, 0.5974], ["Al", 0.7558, 0.2285, 0.3981], ["O", 0.0784, 0.5162, 0.4135], ["N", 0.4592, 0.458, 0.7426], ["Al", 0.9951, 0.0298, 0.814], ["O", 0.9273, 0.8635, 0.8505], ["N", 0.3958, 0.3038, 0.3648], ["Al", 0.2913, 0.8303, 0.8912], ["O", 0.6928, 0.2013, 0.8356], ["Al", 0.5488, 0.876, 0.2842], ["O", 0.6075, 0.3689, 0.5232], ["O", 0.1815, 0.1548, 0.2198], ["O", 0.235, 0.9743, 0.7301], ["N", 0.3935, 0.4702, 0.4657], ["O", 0.2256, 0.7267, 0.7012], ["N", 0.515, 0.2486, 0.7287], ["N", 0.2712, 0.9662, 0.317], ["O", 0.4985, 0.2577, 0.272], ["Al", 0.0155, 0.4892, 0.4789], ["Al", 0.9799, 0.9282, 0.3864], ["O", 0.8118, 0.3571, 0.2605], ["Al", 0.475, 0.2018, 0.5322], ["O", 0.6809, 0.0623, 0.4268], ["Al", 0.1619, 0.3321, 0.6639], ["O", 0.8637, 0.5414, 0.371], ["O", 0.4227, 0.7129, 0.269], ["N", 0.1748, 0.8847, 0.8717], ["Al", 0.4465, 0.0998, 0.3044], ["O", 0.0874, 0.1475, 0.3192], ["N", 0.8704, 0.1897, 0.5786], ["O", 0.5012, 0.5084, 0.5559], ["N", 0.8625, 0.9927, 0.3793], ["Al", 0.1504, 0.2486, 0.2629], ["Al", 0.0425, 0.5988, 0.3544], ["Al", 0.5247, 0.991, 0.3952], ["N", 0.3572, 0.1947, 0.5777], ["N", 0.9348, 0.603, 0.4882], ["Al", 0.4069, 0.3131, 0.6984], ["N", 0.5653, 0.8518, 0.6961], ["O", 0.9939, 0.7851, 0.6851], ["O", 0.0953, 0.6846, 0.5881], ["O", 0.2146, 0.6585, 0.8955], ["Al", 0.8843, 0.7627, 0.7372], ["O", 0.2187, 0.4093, 0.824], ["O", 0.4612, 0.9344, 0.8812], ["N", 0.9695, 0.1792, 0.8177], ["N", 0.1241, 0.4995, 0.3156], ["Al", 0.3715, 0.4378, 0.3962], ["O", 0.0451, 0.3629, 0.9028], ["O", 0.1353, 0.1851, 0.4941], ["Al", 0.0769, 0.3421, 0.7808], ["Al", 0.5081, 0.0069, 0.5916], ["Al", 0.9521, 0.3605, 0.2873], ["Al", 0.5184, 0.049, 0.8326], ["N", 0.3658, 0.9058, 0.4286], ["Al", 0.9132, 0.6044, 0.5602], ["N", 0.9423, 0.3826, 0.7682], ["O", 0.4195, 0.5631, 0.3488], ["N", 0.3471, 0.9016, 0.5567], ["N", 0.7463, 0.9573, 0.2816], ["Al", 0.548, 0.6524, 0.7128], ["Al", 0.7241, 0.067, 0.5428], ["Al", 0.0949, 0.8393, 0.305], ["N", 0.7128, 0.6366, 0.7186], ["Al", 0.1374, 0.0595, 0.7288], ["Al", 0.2886, 0.7155, 0.5514], ["Al", 0.3992, 0.0839, 0.7575], ["Al", 0.2019, 0.1919, 0.3702], ["Al", 0.2049, 0.3537, 0.4701], ["O", 0.4096, 0.6546, 0.7573], ["O", 0.314, 0.4188, 0.6231], ["Al", 0.0745, 0.3864, 0.3744], ["O", 0.2971, 0.6463, 0.6116], ["O", 0.541, 0.0799, 0.6545], ["Al", 0.4187, 0.589, 0.5947], ["O", 0.7379, 0.4509, 0.7905], ["N", 0.5612, 0.6568, 0.6403], ["N", 0.6648, 0.5151, 0.2915], ["Al", 0.4016, 0.7927, 0.7316], ["N", 0.9984, 0.7112, 0.7759], ["N", 0.8336, 0.932, 0.6461], ["Al", 0.1993, 0.1214, 0.6122], ["N", 0.1167, 0.7541, 0.3956], ["Al", 0.1266, 0.7976, 0.7234], ["Al", 0.8043, 0.5031, 0.4364], ["Al", 0.3097, 0.5559, 0.2963], ["Al", 0.1512, 0.6107, 0.6445], ["Al", 0.4749, 0.2329, 0.4068], ["O", 0.8966, 0.7982, 0.4334], ["O", 0.6714, 0.7169, 0.3581], ["Al", 0.1083, 0.275, 0.87], ["Al", 0.6198, 0.457, 0.7485], ["Al", 0.2421, 0.7124, 0.4302], ["Al", 0.1976, 0.0779, 0.4749], ["Al", 0.7616, 0.9668, 0.4386], ["O", 0.3704, 0.6727, 0.421], ["Al", 0.5983, 0.0215, 0.7123], ["N", 0.0443, 0.4268, 0.6518], ["O", 0.8384, 0.0507, 0.4983], ["O", 0.9911, 0.2425, 0.2603], ["N", 0.5225, 0.0186, 0.259], ["Al", 0.7165, 0.6952, 0.4232], ["N", 0.7711, 0.1195, 0.7343], ["Al", 0.8532, 0.0186, 0.7121], ["H", 0.4611, 0.9856, 0.2277], ["H", 0.779, 0.9661, 0.2448], ["H", 0.6138, 0.0922, 0.2454], ["H", 0.1053, 0.0681, 0.2118], ["H", 0.6066, 0.439, 0.9138], ["H", 0.9302, 0.8828, 0.8865], ["H", 0.5115, 0.2852, 0.8915], ["H", 0.1386, 0.1213, 0.9255]]}, "structure_after_r2scan": {"lattice_angstrom": [[11.424, 0.0, 0.0], [-5.712, 9.894, 0.0], [0.0, 0.0, 26.24]], "sites_fractional": [["W", 0.1882, 0.6679, 0.0713], ["Se", 0.855, 0.3354, 0.0068], ["Se", 0.8551, 0.3337, 0.1345], ["W", 0.3559, 0.0015, 0.0703], ["Se", 0.0215, 0.6661, 0.007], ["Se", 0.0216, 0.6682, 0.1349], ["W", 0.1886, 0.1685, 0.0703], ["Se", 0.8545, 0.8341, 0.0069], ["Se", 0.8566, 0.836, 0.1345], ["W", 0.3564, 0.5021, 0.0712], ["Se", 0.021, 0.1692, 0.007], ["Se", 0.0217, 0.1681, 0.1335], ["W", 0.5215, 0.8343, 0.0707], ["Se", 0.1897, 0.5022, 0.008], ["Se", 0.1884, 0.5008, 0.135], ["W", 0.5216, 0.3347, 0.0705], ["Se", 0.1886, 0.0011, 0.0068], ["Se", 0.1883, 0.0002, 0.133], ["W", 0.6885, 0.6689, 0.0715], ["Se", 0.3557, 0.3358, 0.0067], ["Se", 0.355, 0.3342, 0.1342], ["W", 0.8549, 0.0015, 0.0703], ["Se", 0.5224, 0.668, 0.0072], ["Se", 0.5218, 0.6686, 0.1352], ["W", 0.6883, 0.1684, 0.0704], ["Se", 0.3539, 0.8338, 0.0071], ["Se", 0.3553, 0.8351, 0.1344], ["W", 0.8553, 0.5009, 0.0713], ["Se", 0.5219, 0.1685, 0.0065], ["Se", 0.522, 0.1686, 0.1341], ["W", 0.0213, 0.8335, 0.0702], ["Se", 0.6898, 0.5033, 0.0083], ["Se", 0.6879, 0.5004, 0.135], ["W", 0.0214, 0.3351, 0.0707], ["Se", 0.6878, 0.0012, 0.0067], ["Se", 0.6885, 0.0016, 0.1341], ["N", 0.1781, 0.3308, 0.3996], ["Al", 0.5164, 0.7297, 0.3797], ["N", 0.1529, 0.0375, 0.4036], ["Al", 0.5405, 0.4724, 0.4945], ["N", 0.554, 0.396, 0.6464], ["O", 0.53, 0.8776, 0.3509], ["Al", 0.6408, 0.8448, 0.6366], ["O", 0.4178, 0.6861, 0.5354], ["N", 0.9285, 0.8288, 0.3217], ["O", 0.0029, 0.6629, 0.2932], ["O", 0.1858, 0.6497, 0.4935], ["O", 0.6118, 0.9355, 0.5856], ["N", 0.3868, 0.1527, 0.4678], ["N", 0.2207, 0.1989, 0.6799], ["Al", 0.9154, 0.5275, 0.7883], ["N", 0.093, 0.9473, 0.6045], ["N", 0.8914, 0.2668, 0.3504], ["N", 0.554, 0.1609, 0.3667], ["Al", 0.0231, 0.7683, 0.4564], ["Al", 0.7308, 0.3842, 0.8532], ["Al", 0.0548, 0.5176, 0.8926], ["O", 0.1854, 0.3987, 0.7292], ["Al", 0.2321, 0.063, 0.8509], ["Al", 0.5963, 0.2634, 0.6664], ["Al", 0.9036, 0.1213, 0.3233], ["N", 0.6023, 0.1427, 0.54], ["N", 0.4648, 0.9704, 0.7649], ["Al", 0.8958, 0.3043, 0.7018], ["Al", 0.7853, 0.8605, 0.3246], ["N", 0.6204, 0.7818, 0.4457], ["Al", 0.8923, 0.3475, 0.6084], ["O", 0.3998, 0.1182, 0.8266], ["Al", 0.831, 0.63, 0.3166], ["Al", 0.7254, 0.3171, 0.5162], ["Al", 0.327, 0.4828, 0.7714], ["Al", 0.9256, 0.1061, 0.621], ["N", 0.6027, 0.3662, 0.8964], ["O", 0.0648, 0.3683, 0.4998], ["Al", 0.8183, 0.2031, 0.7969], ["Al", 0.4694, 0.4002, 0.2999], ["O", 0.0814, 0.1833, 0.5891], ["N", 0.9214, 0.5384, 0.8614], ["O", 0.1698, 0.1049, 0.7941], ["Al", 0.9964, 0.197, 0.529], ["N", 0.6479, 0.5202, 0.4373], ["Al", 0.9285, 0.8326, 0.6286], ["Al", 0.2405, 0.9359, 0.3852], ["Al", 0.6729, 0.5865, 0.6415], ["O", 0.9753, 0.1932, 0.6816], ["O", 0.3102, 0.4042, 0.2734], ["N", 0.8208, 0.665, 0.5996], ["Al", 0.4532, 0.6596, 0.4745], ["N", 0.1377, 0.1379, 0.8856], ["O", 0.8568, 0.4279, 0.5597], ["Al", 0.3359, 0.9651, 0.4879], ["Al", 0.6713, 0.3768, 0.2663], ["O", 0.7741, 0.3174, 0.6608], ["N", 0.149, 0.908, 0.4966], ["Al", 0.1644, 0.8729, 0.5666], ["N", 0.802, 0.3462, 0.4524], ["Al", 0.0094, 0.753, 0.8452], ["N", 0.9417, 0.9555, 0.7494], ["Al", 0.4303, 0.3717, 0.5968], ["Al", 0.7515, 0.2307, 0.3965], ["O", 0.0736, 0.5175, 0.4125], ["N", 0.4552, 0.4614, 0.7422], ["Al", 0.9952, 0.0351, 0.8156], ["O", 0.9194, 0.8602, 0.8494], ["N", 0.3911, 0.3065, 0.363], ["Al", 0.2865, 0.8288, 0.8877], ["O", 0.6889, 0.2041, 0.8358], ["Al", 0.546, 0.8787, 0.2832], ["O", 0.6035, 0.3704, 0.5217], ["O", 0.1921, 0.1592, 0.2224], ["O", 0.2313, 0.9763, 0.7297], ["N", 0.3889, 0.4716, 0.4644], ["O", 0.2207, 0.7283, 0.7011], ["N", 0.5108, 0.2518, 0.7285], ["N", 0.2663, 0.9673, 0.3156], ["O", 0.4947, 0.2594, 0.2706], ["Al", 0.0115, 0.4912, 0.4781], ["Al", 0.9751, 0.9293, 0.3851], ["O", 0.8081, 0.3598, 0.2586], ["Al", 0.4709, 0.2036, 0.5312], ["O", 0.6769, 0.0641, 0.4251], ["Al", 0.1584, 0.3352, 0.6639], ["O", 0.8588, 0.5418, 0.3698], ["O", 0.4195, 0.7161, 0.2677], ["N", 0.1709, 0.8843, 0.8691], ["Al", 0.4418, 0.102, 0.3034], ["O", 0.0816, 0.1509, 0.318], ["N", 0.8664, 0.192, 0.5782], ["O", 0.4972, 0.5106, 0.5549], ["N", 0.8575, 0.9932, 0.3782], ["Al", 0.1477, 0.2515, 0.2615], ["Al", 0.038, 0.5997, 0.3534], ["Al", 0.5201, 0.9934, 0.3942], ["N", 0.3533, 0.198, 0.5764], ["N", 0.9292, 0.6041, 0.4872], ["Al", 0.4029, 0.3162, 0.698], ["N", 0.5581, 0.8528, 0.6959], ["O", 0.9893, 0.7893, 0.6855], ["O", 0.0915, 0.6868, 0.5869], ["O", 0.2086, 0.659, 0.8983], ["Al", 0.8796, 0.7661, 0.7378], ["O", 0.2136, 0.41, 0.8245], ["O", 0.4567, 0.9342, 0.8809], ["N", 0.9649, 0.1827, 0.8177], ["N", 0.1199, 0.5023, 0.3148], ["Al", 0.3663, 0.4401, 0.3946], ["O", 0.0415, 0.365, 0.9053], ["O", 0.1299, 0.1862, 0.4925], ["Al", 0.073, 0.3441, 0.7808], ["Al", 0.5031, 0.0091, 0.591], ["Al", 0.9495, 0.3629, 0.285], ["Al", 0.5145, 0.051, 0.8328], ["N", 0.3608, 0.9075, 0.4273], ["Al", 0.9091, 0.6066, 0.5593], ["N", 0.9379, 0.3839, 0.7677], ["O", 0.4137, 0.5666, 0.3481], ["N", 0.343, 0.9044, 0.5554], ["N", 0.7445, 0.9617, 0.2808], ["Al", 0.5426, 0.655, 0.7126], ["Al", 0.72, 0.069, 0.5427], ["Al", 0.0904, 0.8388, 0.304], ["N", 0.708, 0.6392, 0.7185], ["Al", 0.1336, 0.0616, 0.7282], ["Al", 0.2827, 0.7173, 0.5508], ["Al", 0.3956, 0.087, 0.7574], ["Al", 0.1975, 0.1942, 0.3684], ["Al", 0.2003, 0.3554, 0.4691], ["O", 0.4038, 0.6567, 0.7581], ["O", 0.3091, 0.4215, 0.6221], ["Al", 0.07, 0.3881, 0.373], ["O", 0.2933, 0.6498, 0.6113], ["O", 0.5369, 0.0826, 0.654], ["Al", 0.415, 0.592, 0.594], ["O", 0.7329, 0.4529, 0.7906], ["N", 0.5573, 0.6596, 0.6398], ["N", 0.6605, 0.5169, 0.2902], ["Al", 0.3973, 0.7953, 0.7321], ["N", 0.9935, 0.7118, 0.7757], ["N", 0.8301, 0.9345, 0.6466], ["Al", 0.1956, 0.1243, 0.6114], ["N", 0.1126, 0.7559, 0.3944], ["Al", 0.1218, 0.7998, 0.7233], ["Al", 0.7991, 0.504, 0.4354], ["Al", 0.3059, 0.5591, 0.295], ["Al", 0.147, 0.613, 0.644], ["Al", 0.4734, 0.2393, 0.4059], ["O", 0.8921, 0.7982, 0.4317], ["O", 0.6658, 0.7191, 0.3571], ["Al", 0.1002, 0.276, 0.8705], ["Al", 0.6155, 0.4602, 0.7486], ["Al", 0.2373, 0.7139, 0.4293], ["Al", 0.1928, 0.0797, 0.4732], ["Al", 0.757, 0.9682, 0.4379], ["O", 0.3665, 0.6761, 0.4206], ["Al", 0.5937, 0.0234, 0.712], ["N", 0.0404, 0.429, 0.6512], ["O", 0.8335, 0.0526, 0.4977], ["O", 0.9916, 0.2491, 0.2566], ["N", 0.5165, 0.0189, 0.2583], ["Al", 0.7117, 0.6965, 0.4219], ["N", 0.7674, 0.1217, 0.7337], ["Al", 0.8518, 0.0226, 0.7124], ["H", 0.4486, 0.981, 0.229], ["H", 0.7762, 0.9716, 0.2439], ["H", 0.6043, 0.0917, 0.2421], ["H", 0.1337, 0.0632, 0.2223], ["H", 0.6026, 0.446, 0.9128], ["H", 0.9086, 0.8722, 0.8853], ["H", 0.5062, 0.2931, 0.8899], ["H", 0.1135, 0.1044, 0.9222]]}, "definitions": "The barrier for holes is the channel's valence edge less the insulator's, and that for electrons is the insulator's conduction edge less the channel's. By our own rule, the glass's valence edge passes over one filled level for every 20 anions, which in oxides usually puts it 0.2 to 0.7 eV under the highest, and with nitrogen can put it further. Its conduction edge passes over up to as many empty levels that are spread over fewer than ten atoms.", "run_times": ["r²SCAN and HSE06 on the channel in our DFT code, 2 runs (3 to 12 atoms): 24 to 45 s each on 16 vCPUs (AMD EPYC, Intel Xeon).", "melt, quench and vibrations of the glass with PET-MAD, 6 runs (132 atoms): 2,852 to 2,933 s each on 4 vCPUs (AMD EPYC).", "r²SCAN relaxation of the glass in our DFT code, 6 runs (132 atoms): 133 to 817 s each on 16 vCPUs (AMD EPYC, Intel Xeon).", "levels of the glass in our DFT code, once with HSE06 and twice with dielectric-dependent PBE0, 6 runs (132 atoms): 118 to 254 s each on 16 vCPUs (AMD EPYC, Intel Xeon).", "melt and quench of the film with PET-MAD, 16 runs (174 atoms): 2,752 to 4,100 s each on 4 vCPUs (AMD EPYC).", "relaxation of the sheet on the film with PET-MAD and D3, 16 runs (210 atoms): 309 to 1,472 s each on 4 vCPUs (AMD EPYC, Intel Xeon).", "r²SCAN+rVV10 relaxation of the stack in our DFT code, 16 runs (210 atoms): 64 to 132 s each on 16 vCPUs (AMD EPYC, Intel Xeon)."]}